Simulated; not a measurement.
{"material": "YPt₃ on 6H-SiC(0001)", "family": "contacts to silicon carbide", "design": {"semiconductor": "6H-SiC", "face": "(0001)", "contact": "YPt3"}, "name": "YPt₃ on 6H-SiC(0001)", "semiconductor": "6H-SiC", "semiconductor_face": "(0001)", "contact": "YPt3", "contact_structure": "relaxed from COD 1537937", "contact_space_group": "Pm-3m", "spin": "none, so any magnetic order is left out", "terminating_element": null, "segregated_element": null, "method": "Periodic cells of alternating semiconductor and contact, each with two interfaces and its own orientation of the contact, which takes the strain. The learned potential PET-MAD chose each cell's endings and arrangement. Our DFT code then relaxed all but the semiconductor's middle in r²SCAN (PAW, 480 eV). A barrier joins r²SCAN's Fermi level to the bulk's HSE06 band edges through the electrostatic potential in that middle, with spin–orbit coupling in the valence edge. It is the named face's, and the interface energy is the mean of that face's and the opposite one's. The interface energy is against the bulk semiconductor and the strained contact, whose strain energy is the learned potential's, at the chemical potentials given, which are in the middle of any range that is left free, and against the pure element for any added atoms. That with no reservoir has each cell at the potentials that favour it least, of those that the two crystals allow. A relaxation has settled once its forces are under 0.12 eV/Å and the next step promises under 0.03 eV, or once they are under 0.35 eV/Å and two steps have gained under 0.03 eV.", "check_against_measurements": {"summary": "This method failed its comparison with measurements on such contacts. Against 8 published barriers of cleanly laid or reacted contacts on bare 6H-SiC, it was 0.39 eV off (root mean square), and 0.18 eV too high on average. Seven more, on oxygen-covered 3C-SiC, were 0.71 eV too low. Over all 15, the difference between two contacts was 0.51 eV off, which is worse than the 0.41 eV of predicting none, and had the right sign in only 12 of 23 pairs that differ by 0.2 eV or more. Most compounds, and interface energies, are unchecked. The calculated gaps are 0.11 to 0.14 eV under the measured ones in Hara's thesis (Kyoto University). So these values are this method's, and aren't known to be a real contact's.", "properties": {}}, "notes": ["with one cell, the barrier is that of the arrangement found, and another search could give a different one", "on this polar face the barrier is rough, as the potential's slope in the semiconductor's middle is followed in a straight line to the face", "every interface is clean and at 0 K; the search lets the outer 3 to 4 Å of each crystal mix, which for a reactive metal can take up most or all of the contact, as that may be only 11 Å thick", "the search is short and can miss the lowest arrangement, and the barriers have no image lowering or band bending", "the k-mesh is shifted to leave out the zone's centre, so states at a band's very edge aren't sampled; a negative barrier means that the Fermi level lies in the band, and its size is rough", "VASP supplied the band edges' small steps from the k-mesh to the true extrema, and the spin–orbit shift", "the search could add or remove outer atoms, so the element that meets the contact needn't be the one that usually ends this face"], "electron_barrier_eV": 1.16, "hole_barrier_eV": 1.75, "hse06_band_gap_eV": 2.91, "interface_energy_J_per_m2": 1.0, "interface_energy_with_no_reservoir_J_per_m2": 1.78, "values_are": "means over the cells", "cells_without_a_result": 0, "barrier_standard_error_eV": 0.27, "barrier_standard_error_is": "from the 0.27 eV by which such a contact's cells usually scatter", "chemical_potentials_against_the_elements_eV": {"Si": -0.36, "C": -0.36, "Y": -2.14, "Pt": -0.71}, "cells": [{"contact_face": "(111)", "contact_strains_percent": [6.2, 6.2], "area_angstrom2": 32.8, "formula": "C32Pt17Si37Y5", "electron_barrier_eV": 1.16, "hole_barrier_eV": 1.75, "interface_energy_J_per_m2": 1.0, "rough_electron_barrier_at_the_opposite_face_eV": 0.95, "k_mesh": [6, 6, 1], "largest_force_eV_per_angstrom": 0.079, "relaxation_settled": true, "thickest_mixed_layer_angstrom": 0.6, "contact_atoms": 22, "contact_atoms_over_3.6_angstrom_from_the_semiconductors": 9, "structure_from_the_learned_potential": {"lattice_angstrom": [[6.153, 0.0, 0.0], [-3.077, 5.329, 0.0], [-1.546, -0.075, 35.065]], "species": ["Y", "Pt", "Pt", "Pt", "Pt", "Pt", "Pt", "Si", "Si", "Si", "Si", "C", "C", "C", "C", "Si", "Si", "Si", "Si", "C", "C", "C", "C", "Si", "Si", "Si", "Si", "C", "C", "C", "C", "Si", "Si", "Si", "Si", "C", "C", "C", "C", "Si", "Si", "Si", "Si", "C", "C", "C", "C", "Si", "Si", "Si", "Si", "C", "C", "C", "C", "Si", "Si", "Si", "Si", "C", "C", "C", "C", "Si", "Si", "Si", "Si", "Si", "C", "C", "C", "C", "Si", "Si", "Si", "Y", "Pt", "Pt", "Si", "Pt", "Pt", "Pt", "Y", "Pt", "Y", "Pt", "Pt", "Pt", "Y", "Pt", "Pt"], "cartesian_positions_angstrom": [[1.537, 4.448, -13.402], [0.13, 1.702, -13.25], [2.943, 1.7, -13.249], [-1.537, 4.591, -13.249], [3.185, 3.488, -11.098], [4.614, 1.015, -11.094], [-0.107, 3.489, -11.096], [1.54, 4.439, -9.768], [0.264, 1.625, -9.72], [-1.538, 4.742, -9.722], [2.81, 1.624, -9.72], [1.537, 4.44, -7.894], [0.011, 1.77, -7.863], [-1.539, 4.453, -7.864], [3.064, 1.769, -7.863], [-1.539, 2.663, -7.272], [-3.079, 5.327, -7.226], [3.077, -0.002, -7.226], [1.538, 2.666, -7.224], [-0.005, -0.002, -5.342], [4.614, 2.664, -5.367], [3.079, -0.002, -5.341], [1.537, 2.669, -5.34], [1.538, 4.441, -4.708], [3.079, 1.778, -4.718], [-1.539, 4.437, -4.718], [-0.004, 1.778, -4.718], [1.538, 4.441, -2.831], [3.077, 1.776, -2.831], [-1.538, 4.441, -2.831], [0.0, 1.776, -2.831], [0.0, 3.553, -2.204], [1.538, 0.888, -2.204], [3.077, 3.553, -2.204], [4.615, 0.888, -2.204], [0.0, 3.553, -0.317], [1.538, 0.888, -0.317], [3.077, 3.553, -0.317], [4.615, 0.888, -0.317], [0.0, 0.0, 0.314], [4.615, 2.664, 0.314], [3.077, 0.0, 0.314], [1.538, 2.664, 0.314], [0.0, 0.0, 2.206], [4.615, 2.664, 2.206], [3.077, 0.0, 2.206], [1.538, 2.664, 2.206], [0.0, 3.553, 2.831], [1.538, 0.888, 2.831], [3.077, 3.553, 2.831], [4.615, 0.888, 2.831], [0.0, 3.553, 4.722], [1.537, 0.89, 4.729], [3.076, 3.549, 4.712], [4.617, 0.89, 4.729], [1.545, 4.435, 5.339], [3.077, 1.781, 5.35], [-1.545, 4.435, 5.338], [0.0, 1.783, 5.355], [-1.554, 4.434, 7.225], [1.553, 4.434, 7.227], [0.0, 1.792, 7.261], [3.076, 1.783, 7.255], [-0.001, 5.307, 7.797], [1.538, 2.674, 7.894], [-1.537, 2.675, 7.893], [-0.0, 0.014, 7.872], [3.079, 1.659, 10.262], [-0.003, 5.27, 9.638], [-0.002, 0.043, 9.755], [-1.542, 2.683, 9.851], [1.543, 2.683, 9.855], [1.525, 4.511, 10.426], [-1.529, 4.509, 10.427], [-0.0, 1.79, 10.518], [3.059, 2.872, 12.809], [1.414, 5.274, 12.66], [-1.437, 5.262, 12.665], [-0.009, 1.622, 13.082], [4.511, 1.703, 14.928], [1.616, 1.701, 14.929], [3.065, 4.395, 15.05], [-0.011, 4.262, 14.998], [1.558, 3.461, 17.254], [-0.012, 0.858, 17.251], [-1.577, 3.463, 17.254], [3.066, 0.814, 17.233], [-1.563, 5.256, 19.476], [3.067, 2.574, 19.639], [1.544, 5.256, 19.477], [-0.009, 2.586, 19.481]]}, "structure_relaxed_in_r2scan": {"lattice_angstrom": [[6.153, 0.0, 0.0], [-3.077, 5.329, 0.0], [-1.655, -0.004, 35.018]], "species": ["Y", "Pt", "Pt", "Pt", "Pt", "Pt", "Pt", "Si", "Si", "Si", "Si", "C", "C", "C", "C", "Si", "Si", "Si", "Si", "C", "C", "C", "C", "Si", "Si", "Si", "Si", "C", "C", "C", "C", "Si", "Si", "Si", "Si", "C", "C", "C", "C", "Si", "Si", "Si", "Si", "C", "C", "C", "C", "Si", "Si", "Si", "Si", "C", "C", "C", "C", "Si", "Si", "Si", "Si", "C", "C", "C", "C", "Si", "Si", "Si", "Si", "Si", "C", "C", "C", "C", "Si", "Si", "Si", "Y", "Pt", "Pt", "Si", "Pt", "Pt", "Pt", "Y", "Pt", "Y", "Pt", "Pt", "Pt", "Y", "Pt", "Pt"], "cartesian_positions_angstrom": [[1.528, 4.455, -13.419], [0.138, 1.703, -13.268], [2.945, 1.721, -13.265], [-1.544, 4.576, -13.261], [3.174, 3.494, -11.114], [4.616, 1.009, -11.122], [-0.099, 3.49, -11.12], [1.536, 4.445, -9.791], [0.236, 1.639, -9.726], [-1.534, 4.715, -9.726], [2.837, 1.633, -9.726], [1.537, 4.442, -7.895], [0.012, 1.769, -7.859], [-1.539, 4.457, -7.857], [3.061, 1.769, -7.858], [-1.54, 2.665, -7.281], [-3.082, 5.326, -7.224], [3.08, -0.002, -7.223], [1.537, 2.671, -7.225], [-0.005, -0.002, -5.338], [4.614, 2.665, -5.368], [3.08, -0.002, -5.337], [1.537, 2.67, -5.338], [1.537, 4.441, -4.709], [3.079, 1.779, -4.721], [-1.539, 4.437, -4.721], [-0.005, 1.779, -4.721], [1.538, 4.441, -2.831], [3.077, 1.776, -2.831], [-1.538, 4.441, -2.831], [0.0, 1.776, -2.831], [0.0, 3.553, -2.204], [1.538, 0.888, -2.204], [3.077, 3.553, -2.204], [4.615, 0.888, -2.204], [0.0, 3.553, -0.317], [1.538, 0.888, -0.317], [3.077, 3.553, -0.317], [4.615, 0.888, -0.317], [0.0, 0.0, 0.314], [4.615, 2.664, 0.314], [3.077, 0.0, 0.314], [1.538, 2.664, 0.314], [0.0, 0.0, 2.206], [4.615, 2.664, 2.206], [3.077, 0.0, 2.206], [1.538, 2.664, 2.206], [0.0, 3.553, 2.831], [1.538, 0.888, 2.831], [3.077, 3.553, 2.831], [4.615, 0.888, 2.831], [0.019, 3.547, 4.718], [1.557, 0.882, 4.724], [3.093, 3.542, 4.707], [4.636, 0.882, 4.73], [1.566, 4.425, 5.346], [3.098, 1.775, 5.351], [-1.526, 4.427, 5.337], [0.026, 1.776, 5.359], [-1.521, 4.418, 7.213], [1.586, 4.417, 7.232], [0.049, 1.778, 7.262], [3.118, 1.768, 7.248], [0.028, 5.293, 7.798], [1.594, 2.654, 7.92], [-1.491, 2.657, 7.894], [0.039, -0.002, 7.87], [3.206, 1.595, 10.349], [0.023, 5.237, 9.63], [0.044, 0.008, 9.756], [-1.467, 2.644, 9.822], [1.642, 2.642, 9.901], [1.558, 4.497, 10.397], [-1.496, 4.452, 10.428], [0.07, 1.761, 10.513], [2.739, 2.919, 12.777], [1.177, 5.485, 12.544], [-1.591, 5.187, 12.681], [-0.134, 1.546, 13.116], [4.363, 1.823, 14.888], [1.467, 1.73, 14.934], [2.958, 4.478, 14.999], [-0.088, 4.358, 14.988], [1.471, 3.514, 17.208], [-0.163, 0.924, 17.225], [-1.686, 3.55, 17.202], [2.935, 0.87, 17.22], [-1.688, 5.335, 19.434], [2.978, 2.644, 19.595], [1.442, 5.311, 19.435], [-0.105, 2.672, 19.422]]}}], "notes_on_the_results": {"notes": ["the search could add or remove atoms at the chemical potentials given, as if from a reservoir, and the interface energy includes what that gained; had the two crystals been their only source, with pure elements left over, the same cells would give 1.78 J/m², or less if those elements reacted in turn"]}, "run_times": ["structure search with the learned potential PET-MAD (91 atoms): 401 s on 16 vCPUs (AMD EPYC).", "r²SCAN relaxation in our DFT code (91 atoms): 274 s on 16 vCPUs (Intel Xeon).", "r²SCAN single point in our DFT code (91 atoms): 176 s on 16 vCPUs (AMD EPYC)."]}